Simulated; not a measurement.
{"formula": "Y2Mg15Zn2", "space_group": "R-3m", "property": "orbital make-up of the electronic states", "method": {"name": "r²SCAN, with Löwdin's projections of the states", "program": "our DFT code", "known_error": "In our tests on 61 crystals, our DFT code and VASP agreed within 0.05 eV on a centre and 1 point on a share nine times in ten, but another choice of orbitals often changes a share by 10 to 60% of itself, and typically moves a centre by 0.1 eV, or by 0.3 for an early metal's d and 0.7 for a metal's p."}, "notes": ["Our DFT code projects the states on free atoms' orbitals, made orthogonal by Löwdin's method, and our own script averages over energy, so counts and shares are approximate.", "A shell's centre is the mean energy of the middle 80% of its filled states, over all its element's atoms, and its marks are the means around their 10% and 90% points. Its count includes its share of the bonds, so a formally empty shell has one too.", "In our tests against measurement (in arXiv:1505.05245 and arXiv:2007.11150), r²SCAN put the d states of Zn and Cd 1.6 to 3.2 eV too high.", "Energies are from the Fermi level, and states are counted down to −17 eV. A shell may have gaps between its marks, so its centre is a mean and needn't be a level. Weight in a distant band can pull a mark far out, and the centre too.", "Densities of states are of both spins, and are converged to about 5%, except beside narrow peaks and in dips. Those at the Fermi level are averaged over about 0.1 eV, so beside a steep edge they take in its tail.", "The d shell of Y is wide enough to take in part of the neighbours' states, so its weight in the filled states and at the Fermi level can be too high."], "caution": "Some of these results are doubtful; see the notes after them.", "structure": {"cell": {"a": 10.017, "c": 15.003}, "sites": [["Y", "6c", 0, 0, 0.3196], ["Mg", "9d", 0.5, 0, 0.5], ["Mg", "18f", 0.3003, 0, 0], ["Mg", "18h", 0.1647, 0.8353, 0.4857], ["Zn", "6c", 0, 0, 0.0938]], "relaxed_in": "r²SCAN", "starting_structure": "a guess, made by putting other elements into a known structure and scaling its cell"}, "values": {"filled_shells": {"Y 4d": {"electrons_per_atom": 2.7, "centre_eV": -1.17, "lower_mark_eV": -3.4, "upper_mark_eV": -0.2}, "Zn 3d": {"electrons_per_atom": 10.0, "centre_eV": -7.11, "lower_mark_eV": -7.2, "upper_mark_eV": -7.0}}, "states_at_the_fermi_level_per_eV_per_atom": 0.38, "mean_states_per_eV_per_atom_in_ranges_from_the_fermi_level": {"−1.5 to 0 eV": 0.49, "−0.3 to 0 eV": 0.47, "0 to 0.3 eV": 0.27, "0 to 1.5 eV": 0.45}, "shares_at_the_fermi_level_percent": {"Y 4d": 33, "the rest": 66}, "states_at_the_fermi_level_per_eV_per_atom_of_its_element": {"Y 4d": 1.22, "Zn 3d": 0.003}}, "ground_state": {"method": "r²SCAN", "program": "our DFT code", "energy_above_hull_meV_per_atom": 94, "magnetic_order": "none"}, "notes_on_the_results": {"notes": ["Within 1.5 eV of the Fermi level the density of states, per eV and atom and averaged over about 0.1 eV, is highest (0.78) at +1.40 eV. Within 1.5 eV of the Fermi level it is lowest (0.24) at +0.15 eV.", "The rest of the states lies in shells that aren't named, such as most elements' outer s, or in no orbital, as between the atoms. At the Fermi level it is so large that the named shells are a poor description. Most metals' empty p shells aren't projected on, so their neighbours' counts and shares take in part of that weight."]}, "run_times": {"this_property": ["Our DFT code, r²SCAN single point with density of states (19 atoms, 5×5×5 k-mesh, 9×9×9 k-mesh for the density of states): 37 s on 16 vCPUs (Intel Xeon)."]}}